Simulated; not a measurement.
{"formula": "K3PdIn2O6", "space_group": "C2/m", "property": "refractive index and optical absorption", "method": {"name": "r²SCAN by independent particles, moved to HSE06's gap, without excitons, local fields, phonons or spin–orbit coupling", "program": "dft", "known_error": "We have no test on magnets, and in our tests on 54 other crystals with direct gaps over 1.2 eV, it missed the refractive index measured below the gap by 3% on average."}, "notes": ["Spin–orbit coupling, which is left out, may change the gap and this spectrum.", "The onsets share the error of HSE06's gap. In our one test on a magnet of a 4d or 5d metal HSE06's gap was about 2 eV wider than the measured one, and in 44 magnetic insulators of 3d metals it missed by 0.7 eV on average.", "The remaining notes are on the crystal's structure and ground state.", "r²SCAN can choose the wrong magnetic order, or give one to a crystal that really has none."], "caution": "Some of these results are doubtful; see the notes after them.", "structure": {"cell": {"a": 5.82, "b": 9.686, "c": 6.372, "beta": 108.84}, "sites": [["K", "2a", 0, 0, 0], ["K", "4g", 0, 0.3343, 0], ["Pd", "2d", 0, 0.5, 0.5], ["In", "4h", 0, 0.1645, 0.5], ["O", "4i", 0.2179, 0, 0.6988], ["O", "8j", 0.2184, 0.3401, 0.6772]], "relaxed_in": "r²SCAN", "starting_structure": "a calculated one from the Alexandria database"}, "values": {"refractive_index_at_long_wavelengths": 2.03, "electronic_permittivity": 4.14, "refractive_index_at_589_nm": 2.13, "refractive_index_at_589_nm_by_polarisation": {"nearly perpendicular to the ab plane": 1.99, "along b": 2.19, "at 8° from a": 2.21}, "birefringence_at_long_wavelengths": 0.171, "birefringence_at_589_nm": 0.214, "abbe_number": null, "onset_of_direct_absorption_at_1_per_μm_eV": 2.61, "onset_above_band_gap_eV": 0.08, "onset_of_direct_absorption_at_10_per_μm_eV": 2.65, "direct_absorption_at_589_nm_per_μm": 0, "efficiency_of_an_ideal_solar_cell_0.5_μm_thick_by_direct_absorption_percent": 5.6}, "ground_state": {"method": "r²SCAN", "program": "dft", "energy_above_hull_meV_per_atom": 50, "magnetic_order": "antiferromagnetic"}, "notes_on_the_results": {"notes": ["Every transition is moved up by 1.34 eV, which makes the least direct gap 2.61 eV, as in HSE06. The band gap in HSE06 is 2.53 eV, and without phonons nothing is absorbed between the two.", "The transition across r²SCAN's least direct gap is weak: its Kane energy 2|p|²/m is 0.03 eV, as a mean over polarisations. The first transition at that point whose mean Kane energy is 1 eV or more lies 3.01 eV higher. But absorption is strong just above that gap, so the transition across the least direct gap doesn't describe the edge.", "The polarisations' onsets lie close together: their spread, from where one reaches 1 per μm to where all do, is 0.03 eV.", "Up to 10 eV, the mean ε₂, smoothed by 0.1 eV, has peaks of 4.7 at 4.3 eV and 4.8 at 5.6 eV.", "The mean index rises by 0.1752 from 656 to 486 nm, for an Abbe number of 6.5, which doesn't count, since the crystal absorbs at or near those wavelengths.", "Sunlight (AM1.5G) offers 5.8 mA/cm² above the band gap of 2.53 eV, of which a film 500 nm thick on a mirror, with no reflection at its front, absorbs 2.8 by direct transitions. With only the radiative loss of a perfect absorber with that gap, a film's efficiency would be 5.6%. That is as uncertain as the absorption near the edge.", "The shift exceeds the gap that it corrects, so the strength of the absorption near the edge is uncertain. Where that absorption is strong, the index is uncertain too, even at long wavelengths. In a magnet one shift for all transitions is crude, and those within an ion's own shell, which colour many such crystals, are missing.", "The remaining notes are on the crystal's structure and ground state.", "Without a U, the gap in r²SCAN of a compound with moments on an open d shell can be several times too narrow."]}, "run_times": {"this_property": ["HSE06 single point with band energies (24 atoms, 30 k-points, bands at 6 k-points, spin-polarised): 42 s on 16 vCPUs (AMD EPYC).", "r²SCAN single point with independent-particle optics (24 atoms, 147 k-points, 190 bands, k·p interpolation between the k-points, spin-polarised): 2.4 min on 16 vCPUs (Intel Xeon).", "r²SCAN single point with independent-particle optics (24 atoms, 147 k-points, 1 k-point for the optics, 41 empty bands, spin-polarised): 94 s on 16 vCPUs (Intel Xeon).", "Together these used 74 vCPU-minutes."]}}